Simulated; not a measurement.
{"formula": "LaPtAlSi2", "space_group": "I4mm", "property": "band gap", "method": {"name": "HSE06, without phonons or spin–orbit coupling", "program": "dft", "known_error": "In our tests HSE06 closed several narrow gaps, of up to 0.3 eV, and an optical one of 0.75 eV. A zero can also be false where the real crystal has a lower symmetry."}, "values": {"band_gap_eV": 0.0, "band_gap_with_spin_orbit_eV": null}, "structure": {"cell": {"a": 4.378, "c": 9.947}, "sites": [["La", "2a", 0, 0, 0], ["Pt", "2a", 0, 0, 0.3508], ["Al", "2a", 0, 0, 0.5996], ["Si", "4b", 0, 0.5, 0.2429]], "relaxed_in": "r²SCAN", "starting_structure": "a calculated one from the Open Quantum Materials Database"}, "ground_state": {"method": "r²SCAN", "program": "dft", "energy_above_hull_meV_per_atom": 83, "band_gap_eV": 0.0, "band_gap_with_spin_orbit_eV": 0.0, "magnetic_order": "none"}, "notes_on_the_results": {"notes": ["HSE06 with spin–orbit coupling wasn't run, since so plain a metal would have no gap with it either."]}, "run_times": {"this_property": ["HSE06 single point with band energies (5 atoms, 147 k-points, bands at 8 k-points): 15 s on 16 vCPUs (AMD EPYC)."]}}